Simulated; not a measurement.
{"formula": "Ta4Nb4Rh", "space_group": "I4/mmm", "property": "Bader charges", "method": {"name": "r²SCAN, with Bader's analysis of the density", "program": "our DFT code", "known_error": "In our tests on over 100 crystals, our DFT code's and VASP's mean charges of an element differed by 0.01 e in the median, and by about 0.3 e at most, in perchlorates, where our DFT code's match a calculation with all the electrons."}, "notes": ["A Bader charge is not an oxidation state: in a salt it's usually smaller, and in an alloy it also counts how the atoms share the space.", "Our own script averages the atoms' charges, and gives any maximum of the density on a bond between two like atoms of a non-metal or metalloid to those atoms.", "Electrons between the atoms, as in an electride, count as an atom's unless the density has a maximum there.", "The values leave out spin–orbit coupling."], "structure": {"cell": {"a": 9.745, "c": 3.298}, "sites": [["Ta", "8h", 0.336, 0.336, 0], ["Nb", "8i", 0.3312, 0, 0], ["Rh", "2a", 0, 0, 0]], "relaxed_in": "r²SCAN", "starting_structure": "a calculated one from the Alexandria database"}, "values": {"mean_charges_e": {"Ta": 0.22, "Nb": 0.14, "Rh": -1.44}, "mean_basin_volumes_Å3": {"Ta": 17.4, "Nb": 16.8, "Rh": 19.8}}, "ground_state": {"method": "r²SCAN", "program": "our DFT code", "energy_above_hull_meV_per_atom": 0, "magnetic_order": "none"}, "run_times": {"this_property": ["Our DFT code, r²SCAN single point with Bader charges (9 atoms, 648 k-points): 41 s on 4 vCPUs (AMD EPYC)."]}}